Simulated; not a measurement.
{"formula": "NiVSe2", "space_group": "P2_1/c", "property": "electric field gradients and quadrupole couplings", "method": {"name": "r²SCAN+rVV10", "program": "our DFT code", "known_error": "In our tests on 74 crystals, none a known magnet or with a U, 83 quadrupole couplings lay typically 10% from the measured ones, but small ones can be far off, and in four salts with nearly degenerate d orbitals Fe's Mössbauer splittings were mostly 1.6 to 3 times too large."}, "notes": ["The gradients are for atoms at rest. Vzz is the tensor's principal value of largest size. A coupling is the size of eQVzz/h, for the isotope's tabulated quadrupole moment Q (Stone, IAEA, INDC(NDS)-0833, 2021). A site's number counts its element's sites in the structure's order.", "The gradient at Ni is less sure than the known error says. In our repeats of gradients over 0.3 × 10²¹ V/m² that passed our other checks, our DFT code's and VASP's sizes differed by over a quarter at 17 of 48 sites of Ni and 12 of 44 of Ir, against 4% of all others.", "The gradients are those of the magnetic state, whose order, uneven filling of the orbitals or slight distortion can give a site a gradient or an asymmetry that the structure's symmetry forbids. Where it makes a site's atoms differ, the largest is given. An NQR line leaves out the hyperfine field of that order, which would split it.", "The remaining notes are on the crystal's structure and ground state.", "r²SCAN+rVV10 can choose the wrong magnetic order, or give one to a crystal that really has none."], "caution": "Some of these results are doubtful; see the notes after them.", "values": {"sites": {"Ni": {"Vzz_1e21_V_per_m2": 2.85, "asymmetry": 0.67, "isotope": "61Ni", "quadrupole_coupling_size_MHz": 11.2, "highest_NQR_line_MHz": 5.99}, "V": {"Vzz_1e21_V_per_m2": -3.3, "asymmetry": 0.87, "Vzz_axis": "towards a neighbouring Ni", "isotope": "51V", "quadrupole_coupling_size_MHz": 4.15, "highest_NQR_line_MHz": 0.816}, "Se1": {"Vzz_1e21_V_per_m2": 12.4, "asymmetry": 0.03}, "Se2": {"Vzz_1e21_V_per_m2": -10.4, "asymmetry": 0.9}}}, "structure": {"cell": {"a": 7.479, "b": 5.879, "c": 7.534, "beta": 118.45}, "sites": [["Ni", "4e", 0.1297, 0.1431, 0.0596], ["V", "4e", 0.0295, 0.527, 0.8191], ["Se", "4e", 0.2102, 0.7436, 0.1413], ["Se", "4e", 0.3108, 0.2441, 0.3986]], "relaxed_in": "r²SCAN+rVV10", "starting_structure": "a guess, made by putting other elements into a known structure and scaling its cell"}, "ground_state": {"method": "r²SCAN+rVV10", "program": "our DFT code", "energy_above_hull_meV_per_atom": 97, "magnetic_order": "antiferromagnetic"}, "notes_on_the_results": {"notes": ["By Löwdin's projections, V's d orbitals hold 3.90 electrons, and dxy + dx²−y² − (dxz + dyz)/2 − dz² is −0.13, with z along the axis of Vzz. These counts move charge from anions to cations, so they compare only between sites with like neighbours, and to about 0.03 electron. A positive imbalance makes Vzz more positive, but uneven p orbitals, which aren't counted, often outweigh it.", "Where the asymmetry is near 1, Vzz's sign and axis say little.", "The remaining notes are on the crystal's structure and ground state.", "Calculated moments can open a gap as narrow as this crystal's in one that is really a metal, as r²SCAN's do in TaSe₂, though a real gap may also be wider."]}, "run_times": {"this_property": ["Our DFT code, r²SCAN+rVV10 single point with electric field gradients, 2 runs (16 atoms, spin-polarised): 4.0 min (720 k-points) and 5.2 min (300 k-points) on 16 vCPUs.", "Our DFT code, r²SCAN+rVV10 single point (16 atoms, 300 k-points, spin-polarised): 2.5 min on 16 vCPUs (AMD EPYC).", "Together these used 3.1 vCPU-hours."]}}